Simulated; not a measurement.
{"formula": "Pt12ZnSn3", "space_group": "P4/mmm", "property": "plasma frequency and Fermi velocity", "method": {"name": "r²SCAN", "program": "The DFT code and BoltzTraP2 26.3.1", "known_error": "In our tests on 28 metals, its plasma frequencies missed the measured ones by 13% in the median and were mostly too high, most of all in the magnets Fe and FeSn, at 1.7 and 2.6 times the measured."}, "notes": ["BoltzTraP2 interpolated the bands from 207 irreducible k-points. The sums over the Fermi surface are at 300 K, without spin–orbit coupling. The plasma frequency is Drude's, unscreened. All electrons are taken to have one mean free path λ, which isn't calculated. Correlations that make electrons heavier are left out."], "values": {"plasma_frequency_eV": 2.21, "rms_fermi_velocity_1e5_m_per_s": 2.52, "resistivity_times_mean_free_path_1e-16_ohm_m2": 27.7, "lowest_plasma_frequency_eV": 1.3, "highest_plasma_frequency_eV": 2.55, "resistivity_times_mean_free_path_along_best_axis_1e-16_ohm_m2": 21.7, "resistivity_times_mean_free_path_along_worst_axis_1e-16_ohm_m2": 62.3}, "structure": {"cell": {"a": 3.992, "c": 15.975}, "sites": [["Pt", "1a", 0, 0, 0], ["Pt", "1b", 0, 0, 0.5], ["Pt", "2g", 0, 0, 0.2474], ["Pt", "4i", 0, 0.5, 0.1181], ["Pt", "4i", 0, 0.5, 0.3729], ["Zn", "1c", 0.5, 0.5, 0], ["Sn", "1d", 0.5, 0.5, 0.5], ["Sn", "2h", 0.5, 0.5, 0.2418]], "relaxed_in": "r²SCAN", "starting_structure": "a calculated one from the Alexandria database"}, "ground_state": {"method": "r²SCAN", "program": "dft", "energy_above_hull_meV_per_atom": 0, "magnetic_order": "none"}, "notes_on_the_results": {"notes": ["The plasma frequency is 2.55 eV in the ab plane and 1.30 along c, with a root mean square of 2.21. On their own k-mesh, these sums have 0.47 states per eV and atom at the Fermi level.", "The resistivity times λ is 21.7 × 10⁻¹⁶ Ω m² in the ab plane and 62.3 along c, with a harmonic mean of 27.7.", "The remaining notes are on the crystal's structure and ground state.", "Spin–orbit coupling takes the ground state's density of states at the Fermi level from 0.47 to 0.37 per eV per atom."]}, "run_times": {"this_property": ["r²SCAN single point with band energies, 5 runs (16 atoms, 196 k-points): from 12 s (bands at 40 k-points) to 40 s (bands at 320 k-points) on 16 vCPUs (AMD EPYC), summing to 2.2 min.", "BoltzTraP2, band interpolation and Boltzmann transport, 3 runs (16 atoms, 12 bands): from 3 s (40 irreducible k-points) to 3 s (207 irreducible k-points) on 4 vCPUs (Intel Xeon), summing to 9 s.", "Together these used 35 vCPU-minutes."]}}